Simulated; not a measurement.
{"formula": "HgZnTe2", "space_group": "R3m", "property": "electric field gradients and quadrupole couplings", "method": {"name": "r²SCAN+rVV10", "program": "dft", "known_error": "These runs use's own PAW data, which differ from the ground state's."}, "notes": ["The gradients are for atoms at rest. Vzz is the tensor's principal value of largest size. A coupling is the size of eQVzz/h, for the isotope's tabulated quadrupole moment Q (Stone, IAEA, INDC(NDS)-0833, 2021). A site's number counts its element's sites in the structure's order.", "Spin–orbit coupling is left out, which can move the gradients at and beside Hg and Te. In our tests it moved some heavy elements' by next to nothing, and Bi's in Bi₂Se₃ by over half.", "We haven't compared a gradient at Hg with measurement, so the known error doesn't cover it.", "The remaining notes are on the crystal's structure and ground state.", "The ground state's two gaps alone don't show whether spin–orbit coupling has inverted the bands.", "With spin–orbit coupling a gap in r²SCAN+rVV10 is usually too narrow, unless the bands are inverted, so it needn't be nearer the real one than the gap without."], "caution": "The crystal's structure or ground state is in some doubt; see the notes after the results.", "values": {"sites": {"Hg": {"Vzz_1e21_V_per_m2": -2.0, "asymmetry": 0.0, "Vzz_axis": "along c (towards a neighbouring Te)", "isotope": "201Hg", "quadrupole_coupling_size_MHz": 18.7, "highest_NQR_line_MHz": 9.37}, "Zn": {"Vzz_1e21_V_per_m2": -0.4, "asymmetry": 0.0, "isotope": "67Zn", "quadrupole_coupling_size_MHz": 1.18, "highest_NQR_line_MHz": 0.353}, "Te1": {"Vzz_1e21_V_per_m2": 5.05, "asymmetry": 0.0}, "Te2": {"Vzz_1e21_V_per_m2": 0.43, "asymmetry": 0.0}}}, "structure": {"cell": {"a": 4.449, "c": 21.911}, "sites": [["Hg", "3a", 0, 0, 0], ["Zn", "3a", 0, 0, 0.4967], ["Te", "3a", 0, 0, 0.1277], ["Te", "3a", 0, 0, 0.6167]], "relaxed_in": "r²SCAN+rVV10", "starting_structure": "a calculated one from the Alexandria database"}, "ground_state": {"method": "r²SCAN+rVV10", "program": "dft", "energy_above_hull_meV_per_atom": 22, "magnetic_order": "none"}, "notes_on_the_results": {"notes": ["The remaining notes are on the crystal's structure and ground state.", "Another structure of this formula, one built by analogy in space group I-42d, lies 19 meV per atom below the crystal.", "In r²SCAN+rVV10, a gap as narrow as this crystal's is often half the real one, or less."]}, "run_times": {"this_property": ["r²SCAN+rVV10 single point with electric field gradients (4 atoms, 338 k-points): 15 s on 4 vCPUs (Intel Xeon)."]}}